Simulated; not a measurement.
{"formula": "Ti2Nb4Ga3C3", "space_group": "C2/c", "property": "orbital make-up of the electronic states", "method": {"name": "r²SCAN, with Löwdin's projections of the states", "program": "our DFT code", "known_error": "In our tests on 61 crystals, our DFT code and VASP agreed within 0.05 eV on a centre and 1 point on a share nine times in ten, but another choice of orbitals often changes a share by 10 to 60% of itself, and typically moves a centre by 0.1 eV, or by 0.3 for an early metal's d and 0.7 for a metal's p."}, "notes": ["Our DFT code projects the states on free atoms' orbitals, made orthogonal by Löwdin's method, and our own script averages over energy, so counts and shares are approximate.", "A shell's centre is the mean energy of the middle 80% of its filled states, over all its element's atoms, and its marks are the means around their 10% and 90% points. Its count includes its share of the bonds, so a formally empty shell has one too.", "Energies are from the Fermi level, and states are counted down to −17 eV. A shell may have gaps between its marks, so its centre is a mean and needn't be a level. Weight in a distant band can pull a mark far out, and the centre too.", "Densities of states are of both spins, and are converged to about 5%, except beside narrow peaks and in dips. Those at the Fermi level are averaged over about 0.1 eV, so beside a steep edge they take in its tail.", "The rest of the states lies in shells that aren't named, such as most elements' outer s, or in no orbital, as between the atoms. Most metals' empty p shells aren't projected on, so their neighbours' counts and shares take in part of that weight."], "structure": {"cell": {"a": 9.31, "b": 5.379, "c": 13.879, "beta": 102.91}, "sites": [["Ti", "8f", 0.0537, 0.0827, 0.9124], ["Nb", "8f", 0.1132, 0.4156, 0.09], ["Nb", "8f", 0.2206, 0.4172, 0.4099], ["Ga", "4e", 0, 0.5966, 0.25], ["Ga", "8f", 0.1602, 0.0769, 0.2501], ["C", "4c", 0.25, 0.25, 0], ["C", "8f", 0.0822, 0.2467, 0.5]], "relaxed_in": "r²SCAN", "starting_structure": "a calculated one from the Open Quantum Materials Database"}, "values": {"filled_shells": {"Ti 3d": {"electrons_per_atom": 2.8, "centre_eV": -2.57, "lower_mark_eV": -6.7, "upper_mark_eV": -0.6}, "Nb 4d": {"electrons_per_atom": 4.1, "centre_eV": -3.23, "lower_mark_eV": null, "upper_mark_eV": -0.8}, "Ga 4s": {"electrons_per_atom": 1.2, "centre_eV": -6.35, "lower_mark_eV": -8.9, "upper_mark_eV": -3.1}, "Ga 4p": {"electrons_per_atom": 2.2, "centre_eV": -2.9, "lower_mark_eV": null, "upper_mark_eV": -1.2}, "C 2p": {"electrons_per_atom": 3.2, "centre_eV": -4.41, "lower_mark_eV": -5.7, "upper_mark_eV": -2.9}}, "states_at_the_fermi_level_per_eV_per_atom": 0.33, "mean_states_per_eV_per_atom_in_ranges_from_the_fermi_level": {"−1.5 to 0 eV": 0.38, "−0.3 to 0 eV": 0.3, "0 to 0.3 eV": 0.4, "0 to 1.5 eV": 0.53}, "shares_at_the_fermi_level_percent": {"Nb 4d": 54, "Ti 3d": 27, "Ga 4p": 11, "C 2p": 4, "Ga 4s": 1, "the rest": 3}, "states_at_the_fermi_level_per_eV_per_atom_of_its_element": {"Ti 3d": 0.53, "Nb 4d": 0.53, "Ga 4s": 0.007, "Ga 4p": 0.15, "C 2p": 0.056}}, "ground_state": {"method": "r²SCAN", "program": "our DFT code", "energy_above_hull_meV_per_atom": 0, "magnetic_order": "none"}, "notes_on_the_results": {"notes": ["Part of Nb 4d lies far down, among the s bands, which pull its lower mark down to −7.8 eV, so that isn't given as a value.", "Part of Ga 4p lies far down, among the s bands, which pull its lower mark down to −7.3 eV, so that isn't given as a value.", "Within 1.5 eV of the Fermi level the density of states, per eV and atom and averaged over about 0.1 eV, is highest (0.78) at +1.15 eV. Within 1.5 eV of the Fermi level it is lowest (0.27) at −0.40 eV."]}, "run_times": {"this_property": ["Our DFT code, r²SCAN single point with density of states (24 atoms, 192 k-points, 980-point k-mesh for the density of states): 73 s on 16 vCPUs (AMD EPYC)."]}}